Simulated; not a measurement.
{"formula": "CrTi2V3(PO4)6", "space_group": "P1", "property": "electric field gradients and quadrupole couplings", "method": {"name": "r²SCAN+U (U = 1 eV on Cr, 1.4 eV on Ti and 1 eV on V)", "program": "dft", "known_error": "In our tests on 74 crystals, none a known magnet or with a U, 83 quadrupole couplings lay typically 10% from the measured ones, but small ones can be far off, and in four salts with nearly degenerate d orbitals Fe's Mössbauer splittings were mostly 1.6 to 3 times too large."}, "notes": ["The gradients are for atoms at rest. Vzz is the tensor's principal value of largest size. A coupling is the size of eQVzz/h, for the isotope's tabulated quadrupole moment Q (Stone, IAEA, INDC(NDS)-0833, 2021). A site's number counts its element's sites in the structure's order.", "The gradients are those of the magnetic state, whose order, uneven filling of the orbitals or slight distortion can give a site a gradient or an asymmetry that the structure's symmetry forbids. Where it makes a site's atoms differ, the largest is given. An NQR line leaves out the hyperfine field of that order, which would split it.", "The remaining notes are on the crystal's structure and ground state.", "In our tests on oxides, the gap in r²SCAN with a U missed measured ones by 0.5 eV on average, and was about as often too wide as too narrow.", "r²SCAN+U can choose the wrong magnetic order, or give one to a crystal that really has none.", "With a U, an order of the d orbitals can distort a crystal far more than it really does."], "caution": "Some of these results are doubtful; see the notes after them.", "values": {"sites": {"Cr": {"Vzz_1e21_V_per_m2": 1.1, "asymmetry": 0.75, "isotope": "53Cr", "quadrupole_coupling_size_MHz": 3.99, "highest_NQR_line_MHz": 2.17}, "Ti1": {"Vzz_1e21_V_per_m2": -11.1, "asymmetry": 0.74, "isotope": "49Ti", "quadrupole_coupling_size_MHz": 66.0, "highest_NQR_line_MHz": 13.3}, "Ti2": {"Vzz_1e21_V_per_m2": -10.8, "asymmetry": 0.76, "isotope": "49Ti", "quadrupole_coupling_size_MHz": 64.3, "highest_NQR_line_MHz": 12.9}, "V1": {"Vzz_1e21_V_per_m2": 6.87, "asymmetry": 0.86, "Vzz_axis": "at 52° to its shortest bond (to O)", "isotope": "51V", "quadrupole_coupling_size_MHz": 8.64, "highest_NQR_line_MHz": 1.7}, "V2": {"Vzz_1e21_V_per_m2": 6.59, "asymmetry": 0.95, "Vzz_axis": "at 51° to its shortest bond (to O)", "isotope": "51V", "quadrupole_coupling_size_MHz": 8.29, "highest_NQR_line_MHz": 1.6}, "V3": {"Vzz_1e21_V_per_m2": 6.85, "asymmetry": 0.88, "Vzz_axis": "at 51° to its shortest bond (to O)", "isotope": "51V", "quadrupole_coupling_size_MHz": 8.62, "highest_NQR_line_MHz": 1.69}, "P1": {"Vzz_1e21_V_per_m2": 2.6, "asymmetry": 0.69}, "P2": {"Vzz_1e21_V_per_m2": 2.52, "asymmetry": 0.54}, "P3": {"Vzz_1e21_V_per_m2": 2.38, "asymmetry": 0.47}, "P4": {"Vzz_1e21_V_per_m2": 2.79, "asymmetry": 0.68}, "P5": {"Vzz_1e21_V_per_m2": 2.65, "asymmetry": 0.71}, "P6": {"Vzz_1e21_V_per_m2": 2.41, "asymmetry": 0.5}, "O1": {"Vzz_1e21_V_per_m2": 9.68, "asymmetry": 0.12, "isotope": "17O", "quadrupole_coupling_size_MHz": 5.99, "highest_NQR_line_MHz": 1.79}, "O2": {"Vzz_1e21_V_per_m2": 9.82, "asymmetry": 0.51, "isotope": "17O", "quadrupole_coupling_size_MHz": 6.08, "highest_NQR_line_MHz": 1.74}, "O3": {"Vzz_1e21_V_per_m2": 9.68, "asymmetry": 0.7, "isotope": "17O", "quadrupole_coupling_size_MHz": 5.99, "highest_NQR_line_MHz": 1.67}, "O4": {"Vzz_1e21_V_per_m2": 10.0, "asymmetry": 0.15, "isotope": "17O", "quadrupole_coupling_size_MHz": 6.21, "highest_NQR_line_MHz": 1.85}, "O5": {"Vzz_1e21_V_per_m2": 10.9, "asymmetry": 0.11, "isotope": "17O", "quadrupole_coupling_size_MHz": 6.76, "highest_NQR_line_MHz": 2.02}, "O6": {"Vzz_1e21_V_per_m2": 9.77, "asymmetry": 0.48, "isotope": "17O", "quadrupole_coupling_size_MHz": 6.05, "highest_NQR_line_MHz": 1.74}, "O7": {"Vzz_1e21_V_per_m2": 9.77, "asymmetry": 0.71, "isotope": "17O", "quadrupole_coupling_size_MHz": 6.05, "highest_NQR_line_MHz": 1.68}, "O8": {"Vzz_1e21_V_per_m2": 9.75, "asymmetry": 0.14, "isotope": "17O", "quadrupole_coupling_size_MHz": 6.03, "highest_NQR_line_MHz": 1.8}, "O9": {"Vzz_1e21_V_per_m2": 10.0, "asymmetry": 0.14, "isotope": "17O", "quadrupole_coupling_size_MHz": 6.22, "highest_NQR_line_MHz": 1.86}, "O10": {"Vzz_1e21_V_per_m2": 9.66, "asymmetry": 0.56, "isotope": "17O", "quadrupole_coupling_size_MHz": 5.98, "highest_NQR_line_MHz": 1.7}, "O11": {"Vzz_1e21_V_per_m2": 9.72, "asymmetry": 0.54, "isotope": "17O", "quadrupole_coupling_size_MHz": 6.02, "highest_NQR_line_MHz": 1.72}, "O12": {"Vzz_1e21_V_per_m2": 9.96, "asymmetry": 0.13, "isotope": "17O", "quadrupole_coupling_size_MHz": 6.16, "highest_NQR_line_MHz": 1.84}, "O13": {"Vzz_1e21_V_per_m2": 9.66, "asymmetry": 0.13, "isotope": "17O", "quadrupole_coupling_size_MHz": 5.98, "highest_NQR_line_MHz": 1.79}, "O14": {"Vzz_1e21_V_per_m2": 9.74, "asymmetry": 0.53, "isotope": "17O", "quadrupole_coupling_size_MHz": 6.03, "highest_NQR_line_MHz": 1.72}, "O15": {"Vzz_1e21_V_per_m2": 9.55, "asymmetry": 0.51, "isotope": "17O", "quadrupole_coupling_size_MHz": 5.91, "highest_NQR_line_MHz": 1.7}, "O16": {"Vzz_1e21_V_per_m2": 10.0, "asymmetry": 0.16, "isotope": "17O", "quadrupole_coupling_size_MHz": 6.19, "highest_NQR_line_MHz": 1.85}, "O17": {"Vzz_1e21_V_per_m2": 10.1, "asymmetry": 0.15, "isotope": "17O", "quadrupole_coupling_size_MHz": 6.24, "highest_NQR_line_MHz": 1.86}, "O18": {"Vzz_1e21_V_per_m2": 9.63, "asymmetry": 0.49, "isotope": "17O", "quadrupole_coupling_size_MHz": 5.96, "highest_NQR_line_MHz": 1.71}, "O19": {"Vzz_1e21_V_per_m2": 9.69, "asymmetry": 0.55, "isotope": "17O", "quadrupole_coupling_size_MHz": 6.0, "highest_NQR_line_MHz": 1.71}, "O20": {"Vzz_1e21_V_per_m2": 10.8, "asymmetry": 0.15, "isotope": "17O", "quadrupole_coupling_size_MHz": 6.67, "highest_NQR_line_MHz": 1.99}, "O21": {"Vzz_1e21_V_per_m2": 9.95, "asymmetry": 0.14, "isotope": "17O", "quadrupole_coupling_size_MHz": 6.16, "highest_NQR_line_MHz": 1.84}, "O22": {"Vzz_1e21_V_per_m2": 9.56, "asymmetry": 0.72, "isotope": "17O", "quadrupole_coupling_size_MHz": 5.92, "highest_NQR_line_MHz": 1.64}, "O23": {"Vzz_1e21_V_per_m2": 9.66, "asymmetry": 0.55, "isotope": "17O", "quadrupole_coupling_size_MHz": 5.98, "highest_NQR_line_MHz": 1.7}, "O24": {"Vzz_1e21_V_per_m2": 10.9, "asymmetry": 0.13, "isotope": "17O", "quadrupole_coupling_size_MHz": 6.73, "highest_NQR_line_MHz": 2.01}}}, "structure": {"cell": {"a": 8.3, "b": 8.392, "c": 8.404, "alpha": 61.38, "beta": 61.97, "gamma": 61.95}, "sites": [["Cr", "1a", 0, 0, 0], ["Ti", "1a", 0.143, 0.1395, 0.1425], ["Ti", "1a", 0.6412, 0.6404, 0.6409], ["V", "1a", 0.2849, 0.2806, 0.2812], ["V", "1a", 0.4969, 0.5001, 0.5011], ["V", "1a", 0.7845, 0.7803, 0.7816], ["P", "1a", 0.0976, 0.683, 0.3884], ["P", "1a", 0.1831, 0.6021, 0.8927], ["P", "1a", 0.3898, 0.0971, 0.6858], ["P", "1a", 0.6012, 0.8882, 0.1818], ["P", "1a", 0.6855, 0.3887, 0.0993], ["P", "1a", 0.8906, 0.1829, 0.6003], ["O", "1a", 0.0334, 0.6392, 0.8145], ["O", "1a", 0.0459, 0.2, 0.3974], ["O", "1a", 0.0823, 0.8867, 0.2336], ["O", "1a", 0.141, 0.5301, 0.3171], ["O", "1a", 0.1415, 0.7561, 0.9624], ["O", "1a", 0.1962, 0.3991, 0.0487], ["O", "1a", 0.2357, 0.0776, 0.8891], ["O", "1a", 0.249, 0.646, 0.4648], ["O", "1a", 0.3192, 0.1372, 0.5306], ["O", "1a", 0.3888, 0.5841, 0.7411], ["O", "1a", 0.3946, 0.0413, 0.1975], ["O", "1a", 0.4596, 0.252, 0.6492], ["O", "1a", 0.5337, 0.313, 0.1363], ["O", "1a", 0.5448, 0.8946, 0.7029], ["O", "1a", 0.5825, 0.7336, 0.3861], ["O", "1a", 0.6423, 0.8153, 0.0309], ["O", "1a", 0.6454, 0.4563, 0.2538], ["O", "1a", 0.6995, 0.5455, 0.8971], ["O", "1a", 0.7366, 0.3865, 0.5805], ["O", "1a", 0.7531, 0.9618, 0.1461], ["O", "1a", 0.8183, 0.0296, 0.6379], ["O", "1a", 0.8915, 0.2352, 0.0801], ["O", "1a", 0.8926, 0.6984, 0.5416], ["O", "1a", 0.9616, 0.1438, 0.7546]], "relaxed_in": "r²SCAN+U (U = 1 eV on Cr, 1.4 eV on Ti and 1 eV on V)", "starting_structure": "a calculated one from the Materials Project"}, "ground_state": {"method": "r²SCAN+U", "program": "dft", "energy_above_hull_meV_per_atom": 49, "magnetic_order": "ferrimagnetic", "kind_of_order_is_decided_in_this_method": false}, "notes_on_the_results": {"notes": ["By Löwdin's projections, V1's d orbitals hold 3.18 electrons, and dxy + dx²−y² − (dxz + dyz)/2 − dz² is +0.48, with z along the axis of Vzz; V2's d orbitals hold 3.18 electrons, and dxy + dx²−y² − (dxz + dyz)/2 − dz² is +0.46, with z along the axis of Vzz; V3's d orbitals hold 3.18 electrons, and dxy + dx²−y² − (dxz + dyz)/2 − dz² is +0.48, with z along the axis of Vzz. These counts move charge from anions to cations, so they compare only between sites with like neighbours, and to about 0.03 electron. A positive imbalance makes Vzz more positive, but uneven p orbitals, which aren't counted, often outweigh it.", "Where the asymmetry is near 1, Vzz's sign and axis say little.", "The remaining notes are on the crystal's structure and ground state.", "The crystal's relaxation began in space group R3 with 36 atoms in the primitive cell, and didn't keep that symmetry.", "The magnetic order is undecided, since the lowest states are too close to rank with confidence.", "The electrons with a U may settle in several states, and this is the lowest that a search found in this cell."]}, "run_times": {"this_property": ["r²SCAN+U single point with electric field gradients (36 atoms, 180 k-points, spin-polarised): 5.2 min on 16 vCPUs (AMD EPYC).", "r²SCAN+U single point (36 atoms, 180 k-points, spin-polarised): 6.0 min on 16 vCPUs (AMD EPYC).", "Together these used 3.0 vCPU-hours."]}}